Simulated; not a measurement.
{"formula": "Hg(AsF6)Br", "space_group": "P1", "property": "effective masses", "method": {"name": "r²SCAN+rVV10 without spin–orbit coupling or phonons, as the bare bands' conductivity masses, averaged over each edge's carriers at 300 K", "program": "The DFT code and BoltzTraP2 26.3.1", "known_error": "We have no test on bands as narrow as its holes', whose masses depend strongly on the functional, and whose real carriers often hop as small polarons, while in our tests the electrons' masses of 12 semiconductors were 8% off HSE06's."}, "notes": ["A carrier's mass is the harmonic mean over directions.", "The distance to the next band is the least at one k-point, among the states within 0.1 eV of the edge.", "Spin–orbit coupling on its heavy atoms can change the masses markedly.", "Values are capped at 50 mₑ. A heavier mass is only rough, and the interpolation's noise can make it far too light.", "Coordinates of k are in the reciprocal axes of the conventional cell.", "The remaining notes are on the crystal's structure and ground state.", "The gap of a halide in r²SCAN+rVV10 is typically 25 to 35% too narrow, by our tests."], "structure": {"cell": {"a": 4.637, "b": 5.338, "c": 5.906, "alpha": 93.18, "beta": 89.72, "gamma": 100.27}, "sites": [["Hg", "1a", 0, 0, 0], ["As", "1a", 0.9857, 0.4416, 0.6173], ["Br", "1a", 0.4847, 0.9215, 0.1625], ["F", "1a", 0.1316, 0.3633, 0.3584], ["F", "1a", 0.1936, 0.7472, 0.6295], ["F", "1a", 0.2665, 0.3303, 0.7605], ["F", "1a", 0.7074, 0.5467, 0.4842], ["F", "1a", 0.7846, 0.1314, 0.6291], ["F", "1a", 0.8455, 0.511, 0.887]], "relaxed_in": "r²SCAN+rVV10", "starting_structure": "a calculated one from the Alexandria database"}, "values": {"electron_mass_mₑ": 0.44, "electron_masses_by_direction_mₑ": {"along a": 0.2, "at 5° from c": 0.96, "at 5° from the normal to the ac plane": 1.2}, "electron_density_of_states_mass_mₑ": 0.6, "effective_density_of_conduction_states_at_300_K_per_cm3": 1.2e+19, "conduction_bottom_at": "Γ", "distance_to_the_next_conduction_band_eV": 3.13, "hole_mass_mₑ": 6.8, "hole_masses_by_direction_mₑ": {"along a": 2.4, "at 2° from the normal to the ac plane": 40, "along c": "over 50"}, "hole_density_of_states_mass_mₑ": 12, "effective_density_of_valence_states_at_300_K_per_cm3": 1e+21, "valence_top_at": "zone-boundary point k = (0.5, 0, 0)", "distance_to_the_next_valence_band_eV": 0.41}, "ground_state": {"method": "r²SCAN+rVV10", "program": "dft", "energy_above_hull_meV_per_atom": 0, "magnetic_order": "none"}, "notes_on_the_results": {"notes": ["Holes, whose edge lies at the zone-boundary point k = (0.5, 0, 0): 2.44 mₑ along a, 40.1 at 2° from the normal to the ac plane and 230 along c, with a harmonic mean of 6.84. Their density-of-states mass, with all bands and valleys, is 11.7 mₑ. At the edge's own wavevector, the next band lies 0.66 eV lower. Among the states within 0.1 eV of the edge, that vertical distance falls to about 0.41 eV."]}, "run_times": {"this_property": ["r²SCAN+rVV10 single point with band energies, 5 runs (9 atoms, 60 k-points): from 9 s (bands at 264 k-points) to 35 s (bands at 320 k-points) on 16 vCPUs (Intel Xeon), summing to 89 s.", "BoltzTraP2, band interpolation and Boltzmann transport (9 atoms, 3 bands, 710 irreducible k-points): 14 s on 4 vCPUs (AMD EPYC).", "Together these used 25 vCPU-minutes."]}}